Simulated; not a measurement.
{"fragment": "CH2C(CH2)NCHC", "formula": "C5H5N", "covered_by": "Si*, 18 in the cell, or 15.6 a nm²", "face": "NiSi₂(111)", "about": "Part of a network of reactions for the thermal atomic layer deposition of NiSi2 on itself. The slab was cut from the crystal at rev-vdW-DF2's lattice (a = 5.437 Å), and is 10.9 Å thick, with its lowest 50% of atoms held and Si outermost. In rev-vdW-DF2 it had the lowest surface energy of 18 endings of 9 low-index faces that aren't polar, each in its smallest cell, at chemical potentials midway between those of the film's equilibria with its two neighbouring solids. In rev-vdW-DF2's tests of this slab with Cl, CO and an adatom, a finer k-mesh than the energies' moved an energy of adsorption by up to 0.02 eV (2.5%), a wider cell (where the site was the same) by 0.009 eV (1.1%), and more held layers by 0.01 eV (1.2%), where the percentages are of those energies' mean size.", "method": "Plane-wave PAW DFT in our DFT code. rev-vdW-DF2 made the structures and vibrations, from starts that learned potentials proposed, and r²SCAN+rVV10, optB88-vdW and RPBE are single points on those structures. optB88-vdW is close kin to rev-vdW-DF2, so their agreement shows little. RPBE has no dispersion, so it binds large fragments too weakly, to the slab and to each other. A star marks what is adsorbed. Energies are electronic, with no zero-point energy unless they say so. PET-MAD ran with D3 dispersion. The slab is Ni36Si72, with its lowest 54 atoms held, in a cell of 1.15 nm² by 30 Å, with a dipole correction. Its k-mesh is 2×2 shifted for structures and 3×3 shifted for energies, which are extrapolated from a Gaussian smearing of 0.2 eV. Each energy had a search for lower electronic states. rev-vdW-DF2's also tested for a magnet, and the other methods have spin only where it found one. In a bond or a structure the slab's atoms are marked (s) and the layer's (l), and z is from the slab's highest atom under the layer alone. Atoms count as bonded within 1.22 times the sum of their covalent radii plus 0.1 Å, and hollows of different stacking aren't told apart. Wavenumbers are with the slab held still, so by the reduced mass the stretch of a bond to one of its atoms is too low, by up to about half where that atom is much the lighter. The layer is held still too, so the stretch of a heavy atom's bond to one of its light atoms can be several times too low. The layer serves as the surface. Its atoms stay near their places in the lowest arrangement found in which all touch the slab, and none of the slab's moves by over about 1.8 Å. Each energy is taken against that layer alone. Whatever the equation names is added to the whole layer. Whether such a layer would form, or last at a process's temperature, isn't tested here.", "the_layer_alone_in_rev-vdW-DF2": {"copies_by_their_bonds": {"Si to 1 Ni and 3 Si": 9, "Si to 1 Si": 9}, "contacts_of_bonding_length_between_copies": {"Si–Si": 27}}, "known_errors": ["Against 9 binding energies of H, O and small molecules on Ru, Rh and Ir, derived from measurements, the mean absolute error was 0.33 eV (29% of the mean size) in rev-vdW-DF2, 0.49 (43%) in r²SCAN+rVV10, 0.33 (29%) in optB88-vdW and 0.29 (25%) in RPBE. In rev-vdW-DF2, all of them were too strong. RPBE's error is mostly that of NH₃ and two alkanes, which it binds too weakly or not at all. In rev-vdW-DF2, 7 differences between them of over 0.2 eV (0.61 on average) were 25% off, and 100% had the right sign. So rev-vdW-DF2 missed our pass mark (0.2 eV and 25%, with differences under 50% off and 85% right in sign). Trends between faces are barely tested. No measured case had a halogen, a precursor or a large ligand, or was on Mo or a compound.", "That check is of clean faces. Among spectators only two values were checked, water's binding among O on Ru and CO's barrier to burning among O on Rh (with 0.44 of a layer, against the measured 0.5), and the mean absolute error was 0.18 eV (20% of the mean size) in rev-vdW-DF2, 0.33 (37%) in r²SCAN+rVV10, 0.18 (21%) in optB88-vdW and 0.27 (30%) in RPBE. These are too few for a pass.", "A lower arrangement may exist. A fragment that is no step's reactant has seldom had such a start.", "Of 161 random states and tops on covered faces, a search twice as long from another seed found one lower by over 0.1 eV for 29 (18%), by 1.12 eV at most, and only a higher one for 25. It found one for 1 of the 2 that had none.", "In 14 random cases with no spin in the narrower cells, VASP's r²SCAN+rVV10 gave the saddles' heights over their two ends within 0.008 eV of this program's on average (1.0% of their mean size), and 0.04 eV at worst."], "search": "The learned potential PET-MAD relaxed 112 starts, and then 96 changes to the lowest. Another learned potential relaxed the lowest again, with more starts. DFT relaxed 2 of the proposed structures.", "reaction": "5 CH4(g) + NH3(g) → CH2C(CH2)NCHC* + 9 H2(g)", "its_energy_eV": {"covered": {"rev-vdW-DF2": 6.62, "r²SCAN+rVV10": 7.44, "optB88-vdW": 6.39, "RPBE": 8.59, "range": "2.20 eV, 30% of their mean size (1.05 eV without RPBE)", "signs": "agree"}, "clean": {"rev-vdW-DF2": 6.07, "r²SCAN+rVV10": 6.78, "optB88-vdW": 5.97, "RPBE": 7.97}}, "rise_from_the_clean_face_eV": {"rev-vdW-DF2": 0.55, "r²SCAN+rVV10": 0.67, "optB88-vdW": 0.42, "RPBE": 0.62, "range": "0.25 eV, 44% of their mean size (0.25 eV without RPBE)", "signs": "agree"}, "in_rev-vdW-DF2": {"bonded": "C to 2 Si; C to 1 Si (×2)", "bonded_on_the_clean_face": "C to 1 Ni and 1 Si; N to 1 Si; C to 1 Si (×2)", "bonds_to_the_slab_Å": {"C1–Si(l)": [1.84, 1.85], "C6–Si(l)": [1.93], "C9–Si(l)": [1.98]}, "own_bonds_Å": {"C1–C2": 1.38, "C2–N4": 1.39, "N4–C5": 1.31, "C5–C6": 1.49, "C5–C9": 1.49}, "bader_charge_e": -2.65, "bader_charges_e": {"C1": -1.48, "C2": 0.39, "N4": -1.14, "C5": 0.58, "C6": -0.62, "C9": -0.57}, "work_function_eV": {"the_layer_alone": 4.77, "with_it": 4.34}, "structure_Å": "C1 0.00 0.00 3.64; C2 0.94 0.10 4.65; H3 1.40 -0.79 5.10; N4 1.56 1.29 4.99; C5 0.97 2.46 4.86; C6 -0.49 2.59 4.65; H7 -1.09 1.96 5.33; H8 -0.84 3.63 4.68; C9 1.76 3.69 4.61; H10 2.83 3.55 4.82; H11 1.38 4.56 5.16; Si(l) -0.31 -1.22 2.30; Si(l) -0.55 1.64 2.98; Si(l) 1.61 4.08 2.67"}, "doubts": ["Some of these results are doubtful; see the notes after them."], "notes_on_the_results": {"doubts": ["CH2C(CH2)NCHC* moves an atom of the slab or the layer by 1.31 Å, so it doesn't simply lie on the face as that was cut."]}, "run_times": ["a search for a fragment's layers with the learned potential PET-MAD (129 atoms): 3,088 s on 16 vCPUs (AMD EPYC).", "anneals by molecular dynamics, and relaxations with a learned potential, and not DFT (126 atoms): 99 s on one shared H100.", "relaxations with a learned potential, and not DFT, 2 runs (126 to 137 atoms): 1 to 37 s each on one shared H100.", "rev-vdW-DF2 relaxation of a slab in our DFT code, 4 runs (126 to 137 atoms): 89 to 165 s each on 16 vCPUs (AMD EPYC, Intel Xeon).", "rev-vdW-DF2 single point on a slab in our DFT code, with a search for lower electronic states, 4 runs (126 to 137 atoms): 62 to 525 s each on 16 vCPUs (AMD EPYC, Intel Xeon).", "a search for a fragment's poses with the learned potential PET-MAD (137 atoms): 2,166 s on 16 vCPUs (Intel Xeon).", "r²SCAN+rVV10 single point on a slab in our DFT code, with a search for lower electronic states, 2 runs (126 to 137 atoms): 239 to 443 s each on 16 vCPUs (AMD EPYC, Intel Xeon).", "optB88-vdW single point on a slab in our DFT code, with a search for lower electronic states, 2 runs (126 to 137 atoms): 57 to 143 s each on 16 vCPUs (AMD EPYC, Intel Xeon).", "RPBE single point on a slab in our DFT code, with a search for lower electronic states, 2 runs (126 to 137 atoms): 53 to 64 s each on 16 vCPUs (AMD EPYC).", "rev-vdW-DF2 force constants of an adsorbate by finite differences in our DFT code, 2 runs (137 atoms): 974 to 1,758 s each on 16 vCPUs (Intel Xeon)."]}